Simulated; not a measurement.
{"property": "core-level binding energies and their shifts (XPS)", "surface": "hydroxylated monoclinic ZrO₂(-111), with 4.5 bridging OH per nm²", "species": "EtI (iodoethane), adsorbed whole. Its I is bonded to 1 Zr of the surface.", "structure_from": "r²SCAN+rVV10 in our DFT code relaxed it, after a search with a learned potential. It's the lowest structure found in which the adsorbate stays whole, and its reactions, which may lead lower, weren't searched for. In that functional it lies at -0.75 eV from the clean slab and the free adsorbate.", "series": ["Core levels after adsorption of ethyl compounds, EtX, on hydroxylated monoclinic ZrO₂(-111), with 4.5 bridging OH per nm², changing the head group X", "Core levels after adsorption of EtI on hydroxylated crystalline oxides, changing the oxide"], "slab": "The slab was cut from the bulk crystal, with 3 trilayers, of which the lowest is held. Water was split on it, at places that were sought with the learned potential PET-MAD and ranked in r²SCAN+rVV10. Its back has the same ending, which is held too. Here its cell has 17 H, 78 O, 36 Zr, 2 C and I in all, on 1.33 nm², which makes 0.75 of the added species per nm². Every OH bridges two Zr, whereas half of those on the like face of HfO₂ are terminal, so the two differ in their sites as well as their cation.", "definition": "A binding energy is the energy that takes one electron out of that atom's core shell, with the other electrons relaxed and the nuclei held, as in the main line of an X-ray photoelectron spectrum (XPS). It counts from the clean face's vacuum level, with the substrate's own lines held where they are on the clean face, as spectra are aligned in practice. A measured spectrum counts from the sample's Fermi level, and so lies several eV lower, so it's the distances between the lines here, the substrate's included, that compare with one. A shift is this line less the other, so that a positive one is a higher binding energy. Its initial-state part is the change in the depth of the shell's Kohn–Sham level without a hole, and its final-state part is the rest, which is negative where the hole is better screened. Satellites, multiplets and vibrations are left out.", "method": "Plane-wave PAW DFT in VASP 6.6.1, in r²SCAN, HSE06 and PBEsol, all on that one structure, with a cutoff of 450 eV, real-space projectors, Gaussian smearing of 0.05 eV, the Γ point, and the Coulomb kernel cut off across the vacuum. The PAW files are H, O, Zr_sv, C and I. Each energy is the difference of two self-consistent total energies, with and without the hole (ΔSCF). The hole is spherical and has no spin, and the rest of the core is frozen. The runs have no spin. The electron leaves the slab. Our own classical correction turns the thin slab, with a hole in every cell, into a thick solid with one hole. It treats the hole as a charge in a layered dielectric (after Komsa and Pasquarello, Phys. Rev. Lett. 110, 095505, 2013), whose permittivity is the slab's own answer to a field in r²SCAN. With a hole the bands' fillings are held, with few or no empty bands, so VASP's warnings of too few bands and of their order are expected. The energy is minimised until a step gains under 3 meV, or for at most 16 steps (twice, if those still gain over 30), in PBEsol from the ground state's orbitals, and then in each other functional from the last one's. That aims at the state which grows out of the ground state, though where the hole pulls an empty level down, electrons can drift into it. Charges are Bader's, from critic2, and count the hole's own. They're only a rough guide to a shift, since a hole makes its atom's basin swell, and the border between two atoms of one element moves easily. So a species' gain of Bader electrons overstates what the hole draws from the slab, most of all where its atom is bonded to the surface. A bond here is a distance within about 0.4 Å of the sum of two covalent radii.", "scale": "The calculation gives only differences, so each functional is made to match one measured line of each element, which no shift depends on: I 3d5/2 at 627.56 eV in HI gas (as given by Beach, 1985); C 1s at 290.84 eV in CH4 gas (as given by Wang and Chong, 2025); Zr 3d5/2 at 178.8 eV from the Fermi level in zirconium (as given by the X-Ray Data Booklet), with HSE06 made to match r²SCAN on ZrCl4 gas instead; O 1s at 539.9 eV in H2O gas (as given by Ozaki et al., 2016). ", "known_errors": "Our lab check was on OH, water and small molecules on oxides, half of them on TiO₂. r²SCAN missed 14 measured shifts between two lines of one element in one sample by 0.30 eV on average, or 11% of their mean size (HSE06 by 0.31 eV and PBEsol by 0.29 eV), and by 1.1 at most, and had the right sign in 14 of the 14 of 0.2 eV or more. It missed 4 distances between lines of unlike elements by 0.34 eV on average, or 0.16% (HSE06 by 0.26 eV and PBEsol by 0.53 eV), and by 0.5 at most. That met our own marks. It had no case like this one, with such a species on this sort of substrate, so these values' errors may be larger. A transition metal's own line in a compound is less sure: r²SCAN missed 6 measured shifts of Ti, Cr, Fe and Co between gases by 0.45 eV on average, or 18% (HSE06 by 0.30 eV). The scale of Zr is set in a metallic crystal, and carries over to other materials less well. On such scales r²SCAN's binding energies of gases were off from measurements by -0.1 to +0.1 eV for Sn, -1.2 to -0.3 eV for Ti, -1.1 to -0.3 eV for Cr, +0.3 to +0.4 eV for Fe and +0.2 to +0.9 eV for Co (at most 0.3%), and no other element was tested. A distance between such a line and another element's has that error too, and shifts between like compounds should be surer. On the molecules by which we chose the PAW files, r²SCAN's shifts differed on average from those of all-electron PySCF, whose whole core relaxes, by 0.05 eV for I (1%; 3 molecules; 0.32 eV in the final-state part alone), 0.05 eV for C (1%; 10 molecules; 0.03 eV in the final-state part alone), 0.05 eV for Zr (2%; 4 molecules; 0.05 eV in the final-state part alone) and 0.03 eV for O (2%; 8 molecules; 0.05 eV in the final-state part alone). In tests on a few insulators and semiconductors, a line moved by 0.03 eV on average and 0.16 at most with the holes twice as far apart, at the same coverage (21 holes, in PBEsol); by 0.03 eV on average and 0.10 at most with a thicker slab (9 holes, in PBEsol); by 0.01 eV on average and 0.08 at most with a finer k-mesh (15 holes, in PBEsol); by 0.03 eV on average and 0.13 at most with a cutoff of 600 eV and exact projectors (9 holes, in r²SCAN). Between our thin slabs of one compound, the distance of the substrate's own lines from each other varies by up to about 0.4 eV (0.7 in SrTiO₃). No shift of a surface species from a free molecule was checked against measurements, and such a one also has the error of the face's vacuum level. The lines are for this coverage, and include the field of the species in the other cells. In three PBEsol tests outside metals, a quarter of the coverage moved a line by 0.14 to 0.37 eV, or 14 to 27% of the species' change to the vacuum level. A line also depends on its structure: bonds 0.02 Å shorter moved one molecule's Hf 4f by 0.22 eV.", "substrate": {"about": "Its own lines are of a hole on one atom near the clean slab's middle, which is only 5 Å under its outermost atoms, moved by their initial-state shifts to the mean of that element's atoms there.", "binding_energy_eV": {"Zr 3d5/2": {"r²SCAN": 186.1, "HSE06": 186.12, "PBEsol": 185.78}, "O 1s": {"r²SCAN": 534.66, "HSE06": 534.63, "PBEsol": 534.83}}, "standard_deviation_of_those_atoms'_levels_in_r²SCAN_eV": {"Zr": 0.05, "O": 0.22}, "electronic_permittivity_in_the_slab's_middle_in_r²SCAN": 4.9, "change_of_the_vacuum_level_from_the_clean_face's_in_r²SCAN_eV": -0.34}, "lines": [{"line": "I 3d5/2", "atom": "I1", "which_is": "I in EtI, bonded to C, and to Zr of the surface", "atoms_like_it_with_itself": 1, "bond_lengths_ang": {"C": [2.17], "surface Zr": [3.24]}, "height_over_the_clean_face's_outermost_heavy_atom_ang": 1.6, "binding_energy_eV": {"r²SCAN": 625.69, "HSE06": 625.74, "PBEsol": 625.69}, "shifts": [{"from": "free EtI's I bonded to C", "eV": {"r²SCAN": -0.63, "HSE06": -0.61, "PBEsol": -0.71}, "initial-state_part_in_r²SCAN_eV": 0.69, "final-state_part_in_r²SCAN_eV": -1.32}], "in_r²SCAN": {"bader_charge_without_and_with_the_hole_e": [0.0, 0.46], "species'_gain_of_bader_electrons_with_the_hole": 0.15, "correction_for_the_hole's_images_already_included_eV": 2.71}}, {"line": "C 1s", "atom": "C2", "which_is": "C in EtI, bonded to 2 H, C and I", "atoms_like_it_with_itself": 1, "bond_lengths_ang": {"H": [1.09, 1.09], "C": [1.51], "I": [2.17]}, "height_over_the_clean_face's_outermost_heavy_atom_ang": 2.2, "binding_energy_eV": {"r²SCAN": 290.67, "HSE06": 290.76, "PBEsol": 290.62}, "shifts": [{"from": "free EtI's C bonded to 2 H, C and I", "eV": {"r²SCAN": -0.96, "HSE06": -0.89, "PBEsol": -1.05}, "initial-state_part_in_r²SCAN_eV": 0.34, "final-state_part_in_r²SCAN_eV": -1.3}], "in_r²SCAN": {"bader_charge_without_and_with_the_hole_e": [-0.15, -1.08], "species'_gain_of_bader_electrons_with_the_hole": 0.17, "correction_for_the_hole's_images_already_included_eV": 2.74}}, {"line": "C 1s", "atom": "C3", "which_is": "C in EtI, bonded to 3 H and C", "atoms_like_it_with_itself": 1, "bond_lengths_ang": {"H": [1.09, 1.09, 1.1], "C": [1.51]}, "height_over_the_clean_face's_outermost_heavy_atom_ang": 2.4, "binding_energy_eV": {"r²SCAN": 290.27, "HSE06": 290.3, "PBEsol": 290.21}, "shifts": [{"from": "free EtI's C bonded to 3 H and C", "eV": {"r²SCAN": -0.83, "HSE06": -0.8, "PBEsol": -0.9}, "initial-state_part_in_r²SCAN_eV": 0.3, "final-state_part_in_r²SCAN_eV": -1.13}], "in_r²SCAN": {"bader_charge_without_and_with_the_hole_e": [0.04, -1.12], "species'_gain_of_bader_electrons_with_the_hole": 0.09, "correction_for_the_hole's_images_already_included_eV": 2.82}}, {"line": "Zr 3d5/2", "atom": "Zr4", "which_is": "surface Zr bonded to 6 O, and to I of the species", "atoms_like_it_with_itself": 1, "bond_lengths_ang": {"O": [2.01, 2.05, 2.09, 2.11, 2.23, 2.32], "species I": [3.24]}, "height_over_the_clean_face's_outermost_heavy_atom_ang": -1.6, "binding_energy_eV": {"r²SCAN": 185.85, "HSE06": 185.86, "PBEsol": 185.55}, "shifts": [{"from": "the substrate's own line", "eV": {"r²SCAN": -0.26, "HSE06": -0.27, "PBEsol": -0.24}, "initial-state_part_in_r²SCAN_eV": -0.31, "final-state_part_in_r²SCAN_eV": 0.05}], "in_r²SCAN": {"bader_charge_without_and_with_the_hole_e": [2.61, 2.65], "correction_for_the_hole's_images_already_included_eV": 2.28}}], "agreement_of_the_functionals": {"shifts_whose_sign_they_agree_on": 4, "shifts_whose_sign_they_disagree_on": 0, "their_mean_span": "0.09 eV, or 14% of the shifts' mean size"}, "clean_face's_top_atoms'_binding_energies_in_r²SCAN_eV": ["Zr bonded to 7 O, 1.2 Å deep: 186.55", "Zr bonded to 6 O, 1.7 Å deep: 185.88", "Zr bonded to 7 O, 2.0 Å deep: 186.24"], "structure": {"about": "In Å, with z along the outward normal. The atoms with lines are numbered, and the rest of the species and the slab's nearest atoms follow.", "cell_ang": [[11.97, 0.0, 0.0], [-4.981, 11.115, 0.0], [0.0, 0.0, 24.0]], "atoms": ["I1 0.00 0.00 0.00", "C2 0.13 -2.07 0.65", "C3 1.57 -2.52 0.78", "Zr4 -0.17 -0.49 -3.20", "H 1.58 -3.58 1.03", "H 2.08 -1.98 1.58", "H 2.13 -2.35 -0.14", "H -0.42 -2.10 1.58", "H -0.42 -2.59 -0.13", "O -0.23 -0.89 -5.17", "O -0.57 1.50 -2.92", "O 1.82 0.12 -3.40", "O -1.44 -2.03 -2.52", "O 1.09 -2.28 -2.75", "H 1.79 -4.24 -1.38", "O -2.32 -0.01 -3.91", "O 3.84 -0.63 -1.59", "H -2.92 -3.58 -1.21", "H 3.36 0.11 -1.19", "Zr -0.46 -3.94 -2.85", "O -2.45 -4.34 -1.58", "O 1.28 -4.90 -1.86", "Zr 2.99 -1.67 -3.31", "Zr -1.98 0.10 -6.02", "Zr -3.24 -1.98 -3.60", "Zr -2.64 2.04 -3.31"]}, "run_times": ["the ground state of a slab in VASP, in PBEsol and then r²SCAN and then HSE06, with its answer to a field (134 atoms): 4,832 s on 16 vCPUs (AMD EPYC).", "a core hole of a slab in VASP, in PBEsol and then r²SCAN and then HSE06, 4 runs (134 atoms): 1,729 to 2,802 s each on 16 vCPUs (AMD EPYC, Intel Xeon)."]}